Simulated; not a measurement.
{"title": "Ru dissolved in Nb", "series": ["Guests in Nb, between the sites", "Guests in Nb, on the host's site", "Ru in elemental metals, between the sites", "Ru in elemental metals, on the host's site"], "method": "Plane-wave PAW DFT in our DFT code, in a neutral periodic cell of the ideal crystal, of fixed size, at 0 K, with no zero-point energy or spin–orbit coupling. The learned potential PET-OMat-S 1.0 proposed starting structures, and gives none of the values. r²SCAN relaxed them with quicker settings: a 2×2×2 k-mesh, a smearing of 0.2 eV, coarser grids, larger cores for a host's late metals, and plane waves that fade out around 390 eV. r²SCAN's energies are single points at those structures, on a 5×5×5 mesh (interpolated from a coarser one) with that cutoff at 450 eV and a search for lower electronic and magnetic states, and are extrapolated from a smearing of 0.1 eV to none. PBEsol, RPBE and optB86b-vdW gave single points on the coarse mesh, with spin only where r²SCAN has moments and with those structures stretched to each one's own lattice, and take r²SCAN's correction for the mesh.", "definitions": "A solution energy is that of putting one guest atom in the crystal, and is positive where that costs energy. The guest comes from hexagonal close-packed Ru. A removed host atom joins the host. A relaxation volume is by how much the defect would swell a free crystal, from the cell's pressure. The strain energy is roughly what that swelling would take off the solution energy, and hasn't been taken off. A route's highest saddle includes the making of any vacancy, and so is its activation energy in equilibrium, along its easiest direction. Routes and sites that aren't listed aren't compared, and may be lower.", "known_errors": "These solution energies haven't been checked against measurements. Fast diffusers' activation energies in Ti and Zr were on average 24% off the measured ones. That misses our mark for the values. In metals, solutes' activation energies by vacancies were on average 6% off the measured ones, and their differences 74%. That misses our mark for the differences. In tests, a final mesh 1.6 times as dense moved 9 solution energies by 0.03 eV on average (0.9% of their size, and 0.06 eV at most). Cells of twice the size moved 15 solution energies by 0.05 eV on average (1.4% of their size, and 0.19 eV at most). VASP in our DFT code's place moved 9 solution energies by 0.01 eV on average (0.3% of their size, and 0.03 eV at most).", "host": {"name": "Nb", "structure": "body-centred cubic", "space_group": "Im-3m (229)", "r²SCAN lattice constants, Å": [3.304, 3.304, 3.304], "r²SCAN bulk modulus, GPa": 175, "supercell": "108 sites, at least 14.02 Å from their images"}, "sites": {"on the Nb site": {"solution energy, eV": {"r²SCAN": -1.1, "PBEsol": -0.97, "RPBE": -0.97, "optB86b-vdW": -0.98}, "agreement": "r²SCAN, PBEsol, RPBE and optB86b-vdW put it from -1.10 to -0.97 eV, a spread of 12% of r²SCAN's value.", "in r²SCAN": {"guest's nearest atoms' distances, Å": {"Nb": [2.8, 2.8, 2.8, 2.8, 2.8, 2.81, 2.81, 2.81, 3.3, 3.3, 3.3, 3.3, 3.3, 3.31]}, "guest's Bader charge, e": -1.48, "guest's Bader volume, Å³": 21.1, "guest's moment, μB": 0.0, "relaxation volume, Å³": -5.4, "those distances in the perfect crystal, Å": {"Nb": [2.86, 2.86, 2.86, 2.86, 2.86, 2.86, 2.86, 2.86, 3.3, 3.3, 3.3, 3.3, 3.3, 3.3]}, "guest's distance from the site, Å": 0.0, "largest move of a host atom, Å": 0.06, "strain energy of the fixed cell, eV": 0.01, "atoms around the guest (x y z from it, Å)": "Nb -1.62 -1.62 1.62; Nb 1.62 -1.62 -1.62; Nb 1.62 1.62 -1.62; Nb 1.62 1.62 1.62; Nb -1.62 1.62 -1.62; Nb -1.62 1.62 1.62; Nb -1.62 -1.62 -1.62; Nb 1.62 -1.62 1.62; Nb 0.00 3.30 0.00; Nb 3.30 0.00 0.00; Nb 0.00 0.00 -3.30; Nb -3.30 0.00 0.00; Nb 0.00 0.00 3.30; Nb 0.00 -3.31 0.00"}}, "added, as an interstitial": {"solution energy, eV": {"r²SCAN": 2.27, "PBEsol": 2.77, "RPBE": 2.42, "optB86b-vdW": 2.65}, "agreement": "r²SCAN, PBEsol, RPBE and optB86b-vdW put it from 2.27 to 2.77 eV, a spread of 22% of r²SCAN's value.", "in r²SCAN": {"form": "The guest lies off the sites, 1.33 Å from the nearest. Empty or shared sites: Nb (1.3 Å from the guest), Nb (1.6 Å from the guest). An atom of Nb lies off the sites, 2.34 Å from the guest. An atom of Nb lies off the sites, 2.32 Å from the guest.", "guest's nearest atoms' distances, Å": {"Nb": [2.32, 2.34, 2.58, 2.7, 2.7, 2.9, 2.91]}, "guest's Bader charge, e": -1.53, "guest's Bader volume, Å³": 20.1, "guest's moment, μB": 0.0, "relaxation volume, Å³": 22.9, "atoms around the guest (x y z from it, Å)": "Nb 1.56 0.71 -1.56; Nb -1.11 -1.74 1.11; Nb -0.83 2.29 0.84; Nb -2.52 0.40 -0.86; Nb 0.87 0.40 2.52; Nb -0.74 -1.23 -2.52; Nb 2.53 -1.23 0.74; Nb 0.89 -2.86 -0.89; Nb 2.52 2.05 0.74; Nb -0.74 2.06 -2.53; Nb -2.42 0.41 2.42", "strain energy of the fixed cell, eV": 0.15}}}, "compared": {"lowest of these sites": {"r²SCAN": "Nb site", "PBEsol": "Nb site", "RPBE": "Nb site", "optB86b-vdW": "Nb site"}, "each route's highest saddle over the guest on its lowest site, eV": {"as an interstitial": {"r²SCAN": 3.49, "PBEsol": 3.84, "RPBE": 3.49, "optB86b-vdW": 3.74}, "by vacancies": {"r²SCAN": 4.34, "PBEsol": 4.39, "RPBE": 4.0, "optB86b-vdW": 4.27}}, "lowest of these routes": {"r²SCAN": "as an interstitial", "PBEsol": "as an interstitial", "RPBE": "as an interstitial", "optB86b-vdW": "as an interstitial"}}, "run_times": ["r²SCAN relaxation of the perfect supercell, in our DFT code (108 atoms): 98 s on 16 vCPUs (AMD EPYC).", "r²SCAN single points at the full cutoff, on the fine mesh with a search for lower electronic states, and on the coarse mesh, in our DFT code, 4 runs (108 to 109 atoms): 847 to 1,228 s each on 16 vCPUs (AMD EPYC).", "single points in PBEsol, RPBE, optB86b-vdW, in our DFT code, 3 runs (108 to 109 atoms): 233 to 469 s each on 8 vCPUs (AMD EPYC).", "relaxations of a reference crystal or molecule in each functional, in our DFT code, 4 runs (1 to 2 atoms): 4 to 13 s each on 8 vCPUs (AMD EPYC).", "a search for single sites' forms with the learned potential PET-OMat-S 1.0, which only proposes structures (108 atoms): 90 s on 4 vCPUs (AMD EPYC).", "r²SCAN relaxations of one site, in our DFT code (108 atoms): 345 s on 8 vCPUs (AMD EPYC).", "a search for forms and paths with the learned potential PET-OMat-S 1.0, which only proposes structures (109 atoms): 647 s on 8 vCPUs (AMD EPYC).", "a stretch of the search for the lowest path, which is many r²SCAN relaxations and elastic bands, in our DFT code, 9 runs (109 atoms): 2,101 to 3,998 s each on 16 vCPUs (AMD EPYC)."]}